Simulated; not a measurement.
{"formula": "SrHfSi3O9", "space_group": "P-6c2", "property": "doping limits", "method": {"name": "r²SCAN supercells of the charged native defects, at one k-point, corrected for their size, and set against HSE06's band edges", "program": "VASP 6.6.1, with our DFT code for the band edges and the permittivity, and pydefect 0.10.1 for the correction", "known_error": "Where two crystals' limits differed by 0.75 eV or more, the one with the lower value had reached the higher measured carrier density in 26 of 26 p-type pairs, mostly against three oxides, and 36 of 47 n-type ones, and in wide gaps the limits can be too hopeful by 0.7 eV or more."}, "notes": ["A limit is the Fermi level at which the first of these native defects costs nothing, and says nothing of whether a dopant dissolves or is shallow.", "The remaining notes are on the crystal's structure and ground state.", "The gap in r²SCAN is typically 20 to 30% too narrow, by our tests."], "values": {"host_band_gap_eV": 6.54, "p_type_limit_above_valence_band_eV": 1.6, "n_type_limit_below_conduction_band_eV": 0.96, "growth_for_these_limits": "the best for each doping"}, "structure": {"cell": {"a": 6.622, "c": 10.036}, "sites": [["Sr", "2a", 0, 0, 0], ["Hf", "2c", "1/3", "2/3", 0], ["Si", "6k", 0.4333, 0.052, 0.25], ["O", "6k", 0.419, 0.2912, 0.25], ["O", "12l", 0.0877, 0.394, 0.1157]], "relaxed_in": "r²SCAN", "starting_structure": "a guess, made by putting other elements into another crystal's structure, and relaxing or resizing it with learned potentials"}, "ground_state": {"method": "r²SCAN", "program": "our DFT code", "energy_above_hull_meV_per_atom": 2, "magnetic_order": "none"}, "notes_on_the_results": {"notes": ["The limits are from vacancies of Sr, Hf, Si and O; the vacancy of a whole Si₃O₉ ion; interstitial Sr, Hf, Si and O; the antisites O on Sr, O on Hf, O on Si, Sr on O, Hf on O, Hf on Sr, Si on O, Si on Sr and Sr on Hf. Net charges are in brackets, with any spin. With its electrons paired, each is taken at its usual charges, or, if it has none, at growing charges of both signs, up to one that is too great for it, and beyond 4 only as far as its ions' full charges lead. Unpaired electrons are tried where one of those states has a level for them. A listed state needn't be the defect's stable one anywhere in the gap, and at a high charge may include carriers that the host traps beside it. No molecular ion was calculated as an interstitial. The supercell has 84 atoms, and its images lie 10.0 Å apart. There, at one mean-value k-point, away from Γ, VASP relaxed 137 defect structures with PBEsol, and then, with r²SCAN, each defect's best at each charge that it held. A relaxation stops, often at its first step in the second functional, once it is predicted to gain under 4 meV more in the first or 8 meV in the second, and that gain is counted. One that runs out of steps may have up to 50 meV left. The size correction (after Kumagai and Oba) uses a static permittivity of 8.3.", "Aligned by the mean electrostatic potential, HSE06's valence-band top lies 0.81 eV below r²SCAN's, and its conduction-band bottom 0.33 eV above r²SCAN's, whose gap is 5.40 eV with the supercell's settings. These values leave out spin–orbit coupling, which hardly changes the ground state's gap. HSE06 can make a gap this wide too narrow, and both limits too hopeful. In our tests the limits were up to 0.7 eV too hopeful in main-group oxides and nitrides, and the gaps fell shortest in salts, while those of titanates and a tantalate were about right. The chemical potentials are bounded by the crystal's competing phases, calculated in our DFT code with r²SCAN at 0 K, and by O₂ at 1000 K and 1 bar, with free energies from CODATA and the NIST-JANAF tables. Any lower form of its own formula is ignored. These energies put the crystal 2 meV per atom above its competing phases of other formulas, which is within the functional's error, so it is taken as level with them, which narrows the chemical potentials' range or fixes them.", "p-type limit: 1.60 eV, counted from the valence-band top into the gap. With the Fermi level there, interstitial Sr (2+) costs nothing. This is with chemical potentials, counted from the elements at 0 K, of −6.20 eV for Sr, −9.44 eV for Hf, −6.86 eV for Si and −1.10 eV for O, in equilibrium with O₂ gas at 1000 K and 1 bar, solid SiO₂ from the Materials Project, solid SrHfSi₂O₇ from OQMD and solid HfSiO₄ from the Materials Project. The limit depends on how stable solid SrHfSi₂O₇ really is, for which only a predicted structure was used.", "In that growth, with the Fermi level at the valence-band top, the formation energies, in the order in which the donors would pin it, are −3.20 eV for interstitial Sr (2+), −2.72 eV for interstitial Hf (4+), −2.40 eV for the Si₃O₉ vacancy (6+), −1.22 eV for interstitial Si (4+), −0.61 eV for Hf on Sr (2+), −1.17 eV for Sr on O (4+), −0.58 eV for the O vacancy (2+), 0.04 eV for Sr on O (3+, spin 1/2), 0.34 eV for interstitial Hf (3+, spin 1/2), 0.92 eV for the Si₃O₉ vacancy (5+, spin 1/2), 1.24 eV for Si on O (6+), 2.14 eV for Hf on O (6+), 1.94 eV for Si on O (5+, spin 1/2), 1.93 eV for interstitial Si (3+, spin 1/2), 3.35 eV for Hf on O (5+, spin 1/2), 1.56 eV for Si on Sr (2+), 3.21 eV for Si on O (4+), 3.61 eV for Hf on O (4+), 1.91 eV for Sr on O (2+), 5.24 eV for Si on O (3+, spin 1/2), 6.05 eV for Hf on O (3+, spin 1/2), 6.19 eV for O on Si (3+, spin 1/2), 2.47 eV for the O vacancy (+, spin 1/2), 5.50 eV for O on Si (2+, spin 1), 3.55 eV for Hf on Sr (+, spin 1/2), 7.18 eV for Si on O (2+), 9.35 eV for O on Hf (2+, spin 2), 9.87 eV for Hf on O (2+), 5.86 eV for Si on Sr (+, spin 1/2), 6.77 eV for O on Si (+, spin 1/2), 6.97 eV for Sr on O (+, spin 1/2), 10.16 eV for O on Hf (+, spin 3/2), 11.12 eV for Si on O (+, spin 1/2) and 14.24 eV for Hf on O (+, spin 1/2). Where a defect costs more at a greater charge, by these energies it never takes that charge with the Fermi level in the gap. For a lower form of Hf on O (4+) and a lower form of Hf on O (6+) there is only a rough estimate from PBEsol, by which each would pin the Fermi level later. Interstitial Sr (2+) has 12 O at 2.69 to 2.98 Å and 6 Si at 3.12 Å.", "n-type limit: 0.96 eV, counted from the conduction-band bottom into the gap. With the Fermi level there, the Sr vacancy (2−) costs nothing. This is with chemical potentials, counted from the elements at 0 K, of −2.76 eV for Sr, −2.59 eV for Hf, 0.00 eV for Si and −4.53 eV for O, in equilibrium with elemental Si, solid SiO₂ from the Materials Project, solid SrHfSi₂O₇ from OQMD and solid SrSiO₃ from the Materials Project.", "In that growth, with the Fermi level at the conduction-band bottom, the formation energies, in the order in which the acceptors would pin it, are −1.92 eV for the Sr vacancy (2−), −0.77 eV for Sr on Hf (2−), −1.52 eV for O on Sr (4−), −0.57 eV for interstitial O (2−), 0.50 eV for the Si vacancy (4−), 2.34 eV for O on Si (6−), 2.11 eV for the Hf vacancy (4−), 2.70 eV for Si on O (4−), 2.13 eV for O on Sr (3−, spin 1/2), 2.20 eV for Si on O (3−, spin 1/2), 3.84 eV for O on Si (5−, spin 1/2), 1.54 eV for Si on O (2−), 5.61 eV for O on Hf (5−, spin 1/2), 3.38 eV for the Si vacancy (3−, spin 1/2), 5.61 eV for O on Si (4−), 5.31 eV for the Hf vacancy (3−, spin 1/2), 8.86 eV for Hf on O (4−), 9.07 eV for Sr on O (4−), 2.29 eV for interstitial O (−, spin 1/2), 9.55 eV for O on Hf (4−, spin 1), 4.79 eV for O on Sr (2−), 7.53 eV for Sr on O (3−, spin 1/2), 5.22 eV for Sr on O (2−), 2.72 eV for Si on O (−, spin 1/2), 8.17 eV for O on Si (3−, spin 1/2), 8.25 eV for Hf on O (3−, spin 1/2), 10.15 eV for O on Hf (3−, spin 1/2), 3.99 eV for Sr on Hf (−, spin 1/2), 8.16 eV for Hf on O (2−, spin 1), 10.24 eV for O on Si (2−), 5.34 eV for Sr on O (−, spin 1/2), 12.86 eV for O on Hf (2−), 8.79 eV for Hf on O (−, spin 1/2), 9.25 eV for O on Sr (−, spin 1/2), 13.84 eV for O on Si (−, spin 1/2) and 17.01 eV for O on Hf (−, spin 1/2). Where a defect costs more at a greater charge, by these energies it never takes that charge with the Fermi level in the gap. For a lower form of O on Hf (4−, spin 1) and O on Hf (6−) there is only a rough estimate from PBEsol, by which each would pin the Fermi level later. Around the Sr vacancy (2−), its 6 nearest O (at first 2.64 Å away) move about 0.25 Å outwards.", "O on Sr (2+), O on Sr (+), O on Hf (4+), O on Hf (3+) and O on Si (4+) are left out, since each doesn't hold that charge here, and takes electrons from the valence band or from distant atoms. Whether a defect holds a charge was tested only in PBEsol or r²SCAN, so a state that is left out might be held with the Fermi level between r²SCAN's band edge and HSE06's. One of the runs for O on Sr (4−) gave no usable energy, so a cheaper form may have been missed. A hole or an electron in a wide orbital that is made of a band's own states is taken to move with that band's edge from r²SCAN to HSE06. The formation energies above include that change, which is 0.81 eV for O on Si (3+, spin 1/2)."]}, "run_times": {"this_property": ["Our DFT code, r²SCAN single point (28 atoms, 48 k-points): 16 s on 4 vCPUs (Intel Xeon).", "Our DFT code, HSE06 single point with band energies (28 atoms, 18 k-points, bands at 1 k-point): 89 s on 16 vCPUs (Intel Xeon).", "Our DFT code, r²SCAN single point with band energies (28 atoms, 75 k-points, bands at 4 k-points): 23 s on 4 vCPUs (Intel Xeon).", "Our DFT code, r²SCAN DFPT Γ-point phonons, permittivity and Born charges with their ground state (28 atoms, 48 k-points, further k-points of its own for the field's response): 80 s on 16 vCPUs (AMD EPYC).", "pydefect, finite-size charge corrections, 213 runs: 1 to 3 s each on 4 vCPUs, summing to 8.8 min.", "Its runs, timed or not, include those on the perfect crystal, and any on an element, but not those behind its hull of competing phases."]}}